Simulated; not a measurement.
{"formula": "Tb8Rh5C12", "space_group": "C2/m", "property": "plasma frequency and Fermi velocity", "method": {"name": "r²SCAN", "program": "Our DFT code and BoltzTraP2 26.3.1", "known_error": "In our tests on 28 metals, its plasma frequencies missed the measured ones by 13% in the median and were mostly too high, most of all in the magnets Fe and FeSn, at 1.7 and 2.6 times the measured."}, "notes": ["BoltzTraP2 interpolated the bands from 481 irreducible k-points. The sums over the Fermi surface are at 300 K, without spin–orbit coupling. The plasma frequency is Drude's, unscreened. All electrons are taken to have one mean free path λ, which isn't calculated. Correlations that make electrons heavier are left out.", "The remaining notes are on the crystal's structure and ground state.", "Tb is calculated as trivalent, with its 4f electrons held in the core, so their moment and levels are left out. Its PAW file is pslibrary's, regenerated with an added f projector that was set by agreement with VASP."], "structure": {"cell": {"a": 27.856, "b": 3.573, "c": 7.408, "beta": 93.5}, "sites": [["Tb", "4i", 0.294, 0, 0.8809], ["Tb", "4i", 0.3008, 0, 0.3907], ["Tb", "4i", 0.4122, 0, 0.1717], ["Tb", "4i", 0.4532, 0, 0.7067], ["Rh", "2a", 0, 0, 0], ["Rh", "4i", 0.1089, 0, 0.4876], ["Rh", "4i", 0.1168, 0, 0.1269], ["C", "4i", 0.023, 0, 0.7559], ["C", "4i", 0.048, 0, 0.6147], ["C", "4i", 0.1591, 0, 0.882], ["C", "4i", 0.168, 0, 0.3474], ["C", "4i", 0.207, 0, 0.8703], ["C", "4i", 0.2158, 0, 0.3672]], "relaxed_in": "r²SCAN", "starting_structure": "a calculated one from the Materials Project"}, "values": {"plasma_frequency_eV": 2.32, "rms_fermi_velocity_1e5_m_per_s": 3.84, "resistivity_times_mean_free_path_1e-16_ohm_m2": 37.6, "lowest_plasma_frequency_eV": 1.62, "highest_plasma_frequency_eV": 2.86, "resistivity_times_mean_free_path_along_best_axis_1e-16_ohm_m2": 27.1, "resistivity_times_mean_free_path_along_worst_axis_1e-16_ohm_m2": 61.0}, "ground_state": {"method": "r²SCAN", "program": "our DFT code", "energy_above_hull_meV_per_atom": 0, "magnetic_order_without_4f_moments": "none"}, "notes_on_the_results": {"notes": ["The plasma frequency is 2.86 eV along b, 2.33 along c and 1.62 normal to the bc plane, with a root mean square of 2.32. On their own k-mesh, these sums have 0.21 states per eV and atom at the Fermi level.", "The resistivity times λ is 27.1 × 10⁻¹⁶ Ω m² along b, 37.8 at 6° from c and 61.0 at 6° from the normal to the bc plane, with a harmonic mean of 37.6."]}, "run_times": {"this_property": ["Our DFT code, r²SCAN single point with band energies, 5 runs (25 atoms, 144 k-points): from 23 s (bands at 64 k-points) to 74 s (bands at 320 k-points) on 16 vCPUs (AMD EPYC), summing to 4.2 min.", "BoltzTraP2, band interpolation and Boltzmann transport, 3 runs (25 atoms, 7 bands): from 2 s (64 irreducible k-points) to 3 s (481 irreducible k-points) on 4 vCPUs (AMD EPYC), summing to 7 s.", "Together these used 68 vCPU-minutes."]}}